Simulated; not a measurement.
{"formula": "CdIn2Se4", "space_group": "P-42m", "property": "effective masses", "method": {"name": "r²SCAN+rVV10 without spin–orbit coupling or phonons, as the bare bands' conductivity masses, averaged over each edge's carriers at 300 K", "program": "The DFT code and BoltzTraP2 26.3.1", "known_error": "In our tests against HSE06 with spin–orbit coupling, r²SCAN's mean masses were 8% off for the electrons of 12 semiconductors and 13% off for the holes of nine, which were mostly too light."}, "notes": ["A carrier's mass is the harmonic mean over directions.", "The distance to the next band is the least at one k-point, among the states within 0.1 eV of the edge.", "Spin–orbit coupling on its heavy atoms can change the masses markedly.", "Coordinates of k are in the reciprocal axes of the conventional cell.", "The remaining notes are on the crystal's structure and ground state.", "The gap in r²SCAN+rVV10 is typically 20 to 30% too narrow, by our tests."], "structure": {"cell": {"a": 5.797, "c": 5.953}, "sites": [["Cd", "1a", 0, 0, 0], ["In", "2f", 0.5, 0, 0.5], ["Se", "4n", 0.2747, 0.2747, 0.2323]], "relaxed_in": "r²SCAN+rVV10", "starting_structure": "a calculated one from the Materials Project"}, "values": {"electron_mass_mₑ": 0.16, "electron_masses_by_direction_mₑ": {"in the ab plane": 0.17, "along c": 0.15}, "electron_density_of_states_mass_mₑ": 0.15, "effective_density_of_conduction_states_at_300_K_per_cm3": 1.5e+18, "conduction_bottom_at": "Γ", "distance_to_the_next_conduction_band_eV": 1.35, "hole_mass_mₑ": 0.93, "hole_masses_by_direction_mₑ": {"in the ab plane": 0.83, "along c": 1.2}, "hole_density_of_states_mass_mₑ": 3.6, "effective_density_of_valence_states_at_300_K_per_cm3": 1.7e+20, "valence_top_at": "near k = (0.14, 0.14, 0)", "distance_to_the_next_valence_band_eV": 0.0}, "measured": ["Measured: electron mass 0.15 m_e (α, 300 K, thermoelectric power)."], "ground_state": {"method": "r²SCAN+rVV10", "program": "dft", "energy_above_hull_meV_per_atom": 0, "magnetic_order": "none"}, "notes_on_the_results": {"notes": ["The valence band comes within 0.02 eV of its top at Γ too."]}, "run_times": {"this_property": ["r²SCAN+rVV10 single point with band energies, 2 runs (7 atoms, 48 k-points): 9 s (bands at 1 k-point) and 17 s (bands at 36 k-points) on 4 vCPUs (AMD EPYC).", "r²SCAN+rVV10 single point with band energies, 5 runs (7 atoms, 48 k-points): from 10 s (bands at 256 k-points) to 21 s (bands at 195 k-points) on 16 vCPUs (AMD EPYC), summing to 73 s.", "BoltzTraP2, band interpolation and Boltzmann transport (7 atoms, 4 bands, 705 irreducible k-points): 20 s on 4 vCPUs (AMD EPYC).", "Together these used 23 vCPU-minutes."]}}